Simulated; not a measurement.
{"formula": "SrAu2In4", "space_group": "Cmmm", "property": "Bader charges", "method": {"name": "r²SCAN, with Bader's analysis of the density", "program": "our DFT code", "known_error": "In our tests on over 100 crystals, our DFT code's and VASP's mean charges of an element differed by 0.01 e in the median, and by about 0.3 e at most, in perchlorates, where our DFT code's match a calculation with all the electrons."}, "notes": ["A Bader charge is not an oxidation state: in a salt it's usually smaller, and in an alloy it also counts how the atoms share the space.", "Our own script averages the atoms' charges, and gives any maximum of the density on a bond between two like atoms of a non-metal or metalloid to those atoms.", "Electrons between the atoms, as in an electride, count as an atom's unless the density has a maximum there.", "The values leave out spin–orbit coupling."], "structure": {"cell": {"a": 4.486, "b": 17.555, "c": 4.449}, "sites": [["Sr", "2a", 0, 0, 0], ["Au", "4j", 0, 0.4229, 0.5], ["In", "4i", 0, 0.3174, 0], ["In", "4j", 0, 0.1769, 0.5]], "relaxed_in": "r²SCAN", "starting_structure": "a calculated one from the Alexandria database"}, "values": {"mean_charges_e": {"Sr": 1.48, "Au": -1.0, "In": 0.13}, "mean_basin_volumes_Å3": {"Sr": 20.3, "Au": 29.3, "In": 24.1}}, "ground_state": {"method": "r²SCAN", "program": "our DFT code", "energy_above_hull_meV_per_atom": 79, "magnetic_order": "none"}, "notes_on_the_results": {"notes": ["The remaining notes are on the crystal's structure and ground state.", "Another structure of this formula, one from Alexandria in space group Pnma, lies 70 meV per atom below the crystal."]}, "run_times": {"this_property": ["Our DFT code, r²SCAN single point with Bader charges (7 atoms, 512 k-points): 18 s on 4 vCPUs (AMD EPYC)."]}}